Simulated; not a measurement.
{"formula": "BaMg5As4", "space_group": "P-3m1", "property": "point defect", "of": {"defect": "K on Ba's site"}, "method": {"name": "r²SCAN supercell at one k-point, searched from several starting structures in PBEsol, corrected for its size, and set against HSE06's band edges", "program": "VASP 6.6.1, with our DFT code for the band edges and the permittivity, and pydefect 0.10.1 for the correction", "known_error": "Twenty-four acceptors' levels were 0.26 eV from measured ones on average, and mostly too deep; formation energies were 0.5 eV off for Schottky and Frenkel pairs, nearly all in halides, and a like calculation of neutral oxygen vacancies was 0.8 eV off."}, "notes": ["Charges from +1 to −1 were calculated, in a supercell of 70 atoms whose images lie 11.6 Å apart. There, at one mean-value k-point, away from Γ, VASP relaxed eight defect structures with PBEsol, and then, with r²SCAN, the best at each charge that the defect held. A relaxation stops, often at its first step in the second functional, once it is predicted to gain under 4 meV more in the first or 8 meV in the second, and that gain is counted. One that runs out of steps may have up to 50 meV left. The size correction (after Kumagai and Oba) uses a static permittivity of 19.5 to 19.7 by axis.", "Only the nearest neighbours are listed, so longer bonds may be left out.", "The remaining notes are on the crystal's structure and ground state.", "The gap in r²SCAN is typically 20 to 30% too narrow, by our tests."], "values": {"host_band_gap_eV": 1.38, "stable_charges": [0, -1], "transition_levels": [{"charges": "0/-1", "above_valence_band_eV": 0.01, "below_conduction_band_eV": 1.37, "kind": "shallow acceptor"}], "formation_energy_with_fermi_level_at_valence_band_top_eV": {"0": 0.38, "-1": 0.39}, "formation_energy_with_fermi_level_in_mid_gap_eV": -0.3, "growth_for_these_energies": {"favours_the_defect": "most", "chemical_potentials_from_elements_at_0_K_eV": {"K": -1.19, "Ba": -3.02}, "in_equilibrium_with": ["the phases into which the crystal would decompose, in its place", "solid Mg₃As₂ from the Materials Project", "solid BaMg₂As₂ from the Materials Project", "solid K₃As₇ from the Materials Project", "solid K₂Mg₅As₄ (structure by analogy)"]}}, "structure": {"cell": {"a": 4.373, "c": 14.499}, "sites": [["Ba", "1a", 0, 0, 0], ["Mg", "1b", 0, 0, 0.5], ["Mg", "2d", "1/3", "2/3", 0.2051], ["Mg", "2d", "1/3", "2/3", 0.6627], ["As", "2d", "1/3", "2/3", 0.3931], ["As", "2d", "1/3", "2/3", 0.8507]], "relaxed_in": "r²SCAN", "starting_structure": "a calculated one, made by putting other elements into a structure from the Materials Project or the Crystallography Open Database and relaxing it with the learned potential PET-OMat"}, "ground_state": {"method": "r²SCAN", "program": "our DFT code", "energy_above_hull_meV_per_atom": 27, "magnetic_order": "none"}, "notes_on_the_results": {"notes": ["Aligned by the mean electrostatic potential, HSE06's valence-band top lies 0.22 eV below r²SCAN's, and its conduction-band bottom 0.05 eV above r²SCAN's, whose gap is 1.12 eV with the supercell's settings. Unless it is said below, a deep level stays put while those edges move, so its depth changes by that edge's shift.", "The level (0/−1) is shallow: no deeper state of its hole was found by a search that began in PBEsol, and a hydrogen-like model with a calculated band mass of 0.32 free-electron masses binds it by roughly 0.011 eV.", "At a charge of −1, it has 6 As at 3.37 Å and 6 Mg at 3.89 Å, where Ba had 6 As at 3.33 Å and 6 Mg at 3.90 Å.", "These energies put the crystal 27 meV per atom above its competing phases of other formulas, which is within the functional's error, so it is taken as level with them, which narrows the chemical potentials' range or fixes them.", "With the Fermi level less than 0.99 eV below the conduction-band bottom its energy is below zero, so it would form until it had pushed the Fermi level back."]}, "run_times": {"this_property": ["Our DFT code, r²SCAN single point (10 atoms, 54 k-points): 6 s on 4 vCPUs (AMD EPYC).", "Our DFT code, HSE06 single point with band energies (10 atoms, 72 k-points, bands at 1 k-point): 47 s on 16 vCPUs (AMD EPYC).", "Our DFT code, r²SCAN single point with band energies (10 atoms, 98 k-points, bands at 4 k-points): 7 s on 4 vCPUs (AMD EPYC).", "Our DFT code, r²SCAN DFPT Γ-point phonons, permittivity and Born charges with their ground state (10 atoms, 72 k-points, 300-point k-mesh for the density and further k-points of its own for the field's response): 47 s on 16 vCPUs (AMD EPYC).", "pydefect, finite-size charge corrections, 8 runs: 2 to 3 s each on 4 vCPUs (Intel Xeon), summing to 17 s.", "Its runs, timed or not, include those on the perfect crystal, and any on an element, but not those behind its hull of competing phases."]}}